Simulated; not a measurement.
{"formula": "BiGaZrO5", "space_group": "C2/c", "property": "electric field gradients and quadrupole couplings", "method": {"name": "r²SCAN", "program": "dft", "known_error": "In our tests on 74 crystals, 83 quadrupole couplings of various elements lay typically 10% from the measured ones, and within 25% four times in five, though small ones can be far off."}, "notes": ["The gradients are for atoms at rest. Vzz is the tensor's principal value of largest size. A coupling is the size of eQVzz/h, for the isotope's tabulated quadrupole moment Q (Stone, IAEA, INDC(NDS)-0833, 2021, and for Bi arXiv:2503.19488). A site's number counts its element's sites in the structure's order. The gradients are calculated with harder PAW data than usual, which can change the gradients at elements other than Bi by about a tenth.", "Spin–orbit coupling is left out, which can move the gradients at and beside Bi. In our tests it moved some heavy elements' by next to nothing, and Bi's in Bi₂Se₃ by over half.", "The remaining notes are on the crystal's structure and ground state.", "With spin–orbit coupling a gap in r²SCAN is usually too narrow, so it needn't be nearer the real one than the gap without."], "caution": "Some of these results are doubtful; see the notes after them.", "structure": {"cell": {"a": 6.82, "b": 9.336, "c": 7.478, "beta": 112.98}, "sites": [["Bi", "4e", 0, 0.3283, 0.25], ["Ga", "4e", 0, 0.6777, 0.25], ["Zr", "4a", 0, 0, 0], ["O", "4e", 0, 0.0904, 0.25], ["O", "8f", 0.1177, 0.2073, 0.6164], ["O", "8f", 0.1832, 0.4445, 0.9289]], "relaxed_in": "r²SCAN", "starting_structure": "a calculated one from the Alexandria database"}, "values": {"sites": {"Bi": {"Vzz_1e21_V_per_m2": 47.6, "asymmetry": 0.6, "Vzz_axis": "at 90° to its shortest bond (to O)", "isotope": "209Bi", "quadrupole_coupling_size_MHz": 486, "highest_NQR_line_MHz": 78.5}, "Ga": {"Vzz_1e21_V_per_m2": 3.22, "asymmetry": 0.26, "isotope": "69Ga", "quadrupole_coupling_size_MHz": 13.3, "highest_NQR_line_MHz": 6.73}, "Zr": {"Vzz_1e21_V_per_m2": 10.3, "asymmetry": 0.44, "isotope": "91Zr", "quadrupole_coupling_size_MHz": 44.0, "highest_NQR_line_MHz": 12.7}, "O1": {"Vzz_1e21_V_per_m2": 4.85, "asymmetry": 0.45, "isotope": "17O", "quadrupole_coupling_size_MHz": 3.0, "highest_NQR_line_MHz": 0.869}, "O2": {"Vzz_1e21_V_per_m2": -3.94, "asymmetry": 0.78, "isotope": "17O", "quadrupole_coupling_size_MHz": 2.44, "highest_NQR_line_MHz": 0.67}, "O3": {"Vzz_1e21_V_per_m2": 3.93, "asymmetry": 0.86, "isotope": "17O", "quadrupole_coupling_size_MHz": 2.44, "highest_NQR_line_MHz": 0.659}}}, "ground_state": {"method": "r²SCAN", "program": "dft", "energy_above_hull_meV_per_atom": 95, "magnetic_order": "none"}, "notes_on_the_results": {"notes": ["By Löwdin's projections, Bi's p orbital along the axis of Vzz holds 0.42 electrons, and the two across it 0.51 each on average. These counts move charge from anions to cations, so they compare only between sites with like neighbours, and to about 0.03 electron. In our tests an imbalance of under 0.2 electron followed the gradient poorly.", "Where the asymmetry is near 1, Vzz's sign and axis say little.", "The remaining notes are on the crystal's structure and ground state.", "Without spin–orbit coupling, a wide gap in r²SCAN of an oxide of Bi is typically within about 10% of the measured edge of absorption."]}, "run_times": {"this_property": ["r²SCAN single point with electric field gradients (16 atoms, 175 k-points, 800 eV cutoff): 21 s on 16 vCPUs (Intel Xeon).", "r²SCAN single point (16 atoms, 175 k-points): 9 s on 16 vCPUs (AMD EPYC).", "Together these used 8.0 vCPU-minutes."]}}